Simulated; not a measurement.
{"formula": "Ge2Te3", "space_group": "P-31m", "property": "lattice thermal conductivity", "of": {"temperature_K": 600}, "method": {"name": "the phonons' Boltzmann equation with three-phonon, four-phonon and isotope scattering but none by electrons, and wave-like tunnelling between branches, on forces from r²SCAN+rVV10", "program": "The DFT code, phono3py 4.13 and FourPhonon 1.3, with our own scripts for the force constants", "known_error": "In our tests near 300 K, some in PBEsol, crystals that were too anharmonic for this method or had imaginary modes came out at 0.3 to 4 times the measured value."}, "notes": ["An element's sites are numbered in the order in which the structure lists them.", "The supercells' electrons are smeared by 0.2 eV, which weakens any anomaly that comes from the Fermi surface.", "Wavevectors q are in the reciprocal axes of the conventional cell.", "The values leave out spin–orbit coupling."], "caution": "Some of these results are doubtful; see the notes after them.", "structure": {"cell": {"a": 6.936, "c": 7.08}, "sites": [["Ge", "2c", "1/3", "2/3", 0], ["Ge", "2e", 0, 0, 0.1705], ["Te", "6k", 0.358, 0, 0.2683]], "relaxed_in": "r²SCAN+rVV10", "starting_structure": "a calculated one from the Alexandria database"}, "values": {"conductivity_W_per_m_K": null}, "ground_state": {"method": "r²SCAN+rVV10", "program": "dft", "energy_above_hull_meV_per_atom": 19, "magnetic_order": "none"}, "notes_on_the_results": {"notes": ["The conductivity isn't settled, since in displacements as large as thermal motion's at 600 K the cubic forces are 30.0% of the harmonic ones, and we trust force constants of the lattice at rest only up to 30%. Its phonons' widths are on average 6.6% of their frequencies. The fitted force constants give no imaginary phonon.", "The solution itself came to 0.99 W/(m K), as a mean over directions. That and the figures below may be far off, and count as no values. In our tests, crystals that were too anharmonic mostly came out at 0.4 to 0.9 times their measured conductivities, but CuI at 4 times. The force constants were fitted to the forces in 96 randomly displaced supercells, without the long-range forces of Born charges, which need a gap.", "By direction, the solution came to 1.24 W/(m K) in the plane of a and b, and 0.51 along c. Across weak bonds the value is the least sure: in three layered crystals, other random supercells moved it by 11 to 24%, and the ratio of the best direction to the worst by up to 37%.", "In r²SCAN+rVV10 the crystal has no gap, or one of under 0.1 eV. Heat that electrons carry, which is most of a good metal's, is left out, and so is their scattering of phonons. In our test, InAs, InSb and black phosphorus, whose calculated gaps are under 0.1 eV, came within 13% of their measured conductivities. Cu, TiC and θ-TaN came within 15% of the lattice's part in published calculations that have that scattering, but W was 4 times as high. Al was about 2 to 3.5 times as high as published even without it. TiN, HfN, TaC and NbC, which were checked for their high values, were 4 to 9 times as high as published lattice parts.", "The heat capacity is 1.39 MJ/(m³ K). In displacements as large as classical thermal motion's, the cubic forces are 30% of the harmonic ones. The strongest bonds set that figure, which says little of a loosely held atom. Over all the modes, most of which carry little heat, the phonons' widths are on average 6.6% of their frequencies, and would be 3.8% without four-phonon scattering. Four-phonon collisions make 10% of the scattering of those that carry the heat.", "Half of the heat is carried by phonons below 30 cm⁻¹, and nine tenths below 60, in a spectrum that reaches 270 and whose widest gap runs from 187 to 226. Half is carried by free paths of over 15 nm, in modes that hold 1.2% of the heat capacity. Half is carried by phonons that are faster than 1.7 km/s, and half by those that live longer than 8.4 ps. These medians follow whichever modes still carry the heat, so more scattering can raise them. Those figures are of the mean over directions. In the worst one, half of the heat is carried by modes that hold 0.20% of the heat capacity, and the carriers' velocities have a median component that way of 1.2 km/s, and their lifetimes a median of 18 ps. In the best, those are 0.88%, 1.3 km/s and 7.6 ps.", "By frequency, in steps of 10 cm⁻¹ from zero, the shares of the heat are 5, 25, 20, 22, 9, 9, 4 and 2%, with 3% above 80. By branch, counted from the lowest at each wavevector, the first 6 carry 26, 26, 28, 2, 5 and 4%, and the other 24 together 9%.", "These are the 8 modes with the largest shares of the heat on this mesh of 1,089 wavevectors, each with its number of equivalent wavevectors, its frequency, speed and lifetime, and their joint share: branch 3 at q = (1/11, 0, 0), ×6, 18 cm⁻¹, 3.5 km/s, 26 ps, 4.7%; branch 3 at q = (1/11, 0, 1/9), ×12, 20 cm⁻¹, 3.0 km/s, 17 ps, 4.4%; branch 2 at q = (1/11, 0, 1/9), ×12, 12 cm⁻¹, 1.7 km/s, 47 ps, 3.9%; branch 1 at q = (1/11, 0, 1/9), ×12, 11 cm⁻¹, 1.8 km/s, 39 ps, 3.8%; branch 2 at q = (1/11, 0, 0), ×6, 10 cm⁻¹, 2.0 km/s, 53 ps, 3.2%; branch 3 at q = (0, 0, 1/9), ×2, 13 cm⁻¹, 2.4 km/s, 58 ps, 2.0%; branch 3 at q = (2/11, 0, 1/9), ×12, 35 cm⁻¹, 3.0 km/s, 7.8 ps, 1.5%; branch 3 at q = (1/11, 1/11, 1/9), ×6, 30 cm⁻¹, 3.1 km/s, 11 ps, 1.2%. The modes nearest Γ also stand for the longer waves that the mesh misses, so their shares, and those of the lowest frequencies, depend on the mesh.", "It would be 11% higher without four-phonon scattering, the same with one isotope of each element, and 2% lower by relaxation times, which treat every collision as resisting the flow. Tunnelling between modes gives 14% of it, or 0.14 W/(m K), which is left out of the shares of the heat above. Our own correction for the longest sound waves, which phono3py's mesh samples poorly, gives 9% of the conductivity. In grains of 100 nm, whose walls scatter every phonon, it is 0.81 W/(m K), or 82% as much. Of the heat in those grains, tunnelling aside, half is carried below 33 cm⁻¹ and nine tenths below 65, and the lowest three branches carry 75%. With the bulk crystal's tunnelling, the conductivity within such a grain is 1.03 W/(m K) along a, 1.03 along b and 0.37 along c. Tunnelling isn't calculated again for the mean values without four-phonon scattering, with one isotope of each element and in grains, but is held at 0.14 W/(m K).", "By the fitted force constants, the lowest optical mode at Γ is 48 cm⁻¹, with 63% of its kinetic energy on Te and 37% on Ge (37% on Ge1); and the lowest mode of the waves that double the cell, at A, is 19 cm⁻¹, moving the atoms mostly perpendicular to c, with 72% of its kinetic energy on Te and 28% on Ge (16% on Ge1 and 13% on Ge2). Under 40 cm⁻¹ the fit can be off by tens of cm⁻¹, and can hide a weak instability.", "At 600 K its phonons are strongly damped. Heat then also shifts their frequencies, which is left out, and can change the value by a third or more.", "A separate calculation of its harmonic spectrum, by frozen waves, found no imaginary mode at its own wavevectors."]}, "run_times": {"this_property": ["Drawing of randomly displaced supercells: 1 s on 4 vCPUs (AMD EPYC).", "r²SCAN+rVV10 single point, 100 runs: from 13 s (30 atoms, 16 k-points) to 70 s (50 atoms, 36 k-points) on 16 vCPUs, summing to 55 min.", "phono3py and FourPhonon, phonon Boltzmann transport with three-phonon scattering and randomly sampled four-phonon processes, after a fit of force constants to given forces (10 atoms, 1,089 three-phonon q-points): 5.0 min on 16 vCPUs (AMD EPYC).", "Together these used 16 vCPU-hours."]}}